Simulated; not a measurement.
{"formula": "Ti3V2W(PO4)6", "space_group": "R3", "property": "electronic permittivity and Born charges", "method": {"name": "HSE06 perturbation theory, with the ions held, on the structure from r²SCAN+U (U = 1.4 eV on Ti, 1 eV on V and 3 eV on W), in its magnetic order", "program": "dft", "known_error": "In our tests of HSE06 on 15 magnetic insulators, beside four in which it gave no value or didn't finish, the electronic permittivity was typically 6% from the measured one, and no crystal's mean error was much over 10%, except in two compounds of Eu, whose values were 20 and 51% too high, but no tested crystal had a moment on a 4d or 5d metal."}, "notes": ["The indices and the reflectance, at normal incidence, hold well below the gap and above the vibrations, and the polarisability is by Clausius and Mossotti's relation. A single permittivity is a mean over directions, and the single index and the reflectance follow from the mean electronic permittivity. The principal indices are listed lowest first, and the birefringence is their spread.", "Tensors have x along a and y in the plane of a and b, and a Born tensor is that of the atom at its site's listed position, with a row for each direction of the field. An element's sites are numbered in the structure's order.", "The structure's stability wasn't tested in HSE06.", "The values leave out spin–orbit coupling.", "The remaining notes are on the crystal's structure and ground state.", "The gap in r²SCAN+U may be too narrow, but a U on Mo or W can also open a gap in a crystal that is really a metal.", "The magnetic orders were compared without spin–orbit coupling, which is strong on W, and can change which is lowest.", "r²SCAN+U can choose the wrong magnetic order, or give one to a crystal that really has none."], "caution": "Some of these results are doubtful; see the notes after them.", "structure": {"cell": {"a": 8.655, "c": 20.748}, "sites": [["Ti", "3a", 0, 0, 0], ["Ti", "3a", 0, 0, 0.2114], ["Ti", "3a", 0, 0, 0.5043], ["V", "3a", 0, 0, 0.3569], ["V", "3a", 0, 0, 0.8604], ["W", "3a", 0, 0, 0.7202], ["P", "9b", 0.0074, 0.7104, 0.1074], ["P", "9b", 0.0389, 0.3685, 0.2753], ["O", "9b", 0.0086, 0.1758, 0.2774], ["O", "9b", 0.0254, 0.8278, 0.1656], ["O", "9b", 0.0218, 0.8266, 0.7876], ["O", "9b", 0.1308, 0.4543, 0.3373], ["O", "9b", 0.1313, 0.6675, 0.7121], ["O", "9b", 0.1527, 0.4742, 0.2167], ["O", "9b", 0.1654, 0.4771, 0.5995], ["O", "9b", 0.1713, 0.6835, 0.1027]], "relaxed_in": "r²SCAN+U (U = 1.4 eV on Ti, 1 eV on V and 3 eV on W)", "starting_structure": "a calculated one from the Materials Project"}, "values": {"electronic_permittivity": 3.68, "refractive_index": 1.92, "principal_refractive_indices": [1.839, 1.839, 2.07], "birefringence": 0.23, "reflectance_below_the_gap": 0.099, "electronic_polarisability_Å3_per_formula_unit": 50.6, "electronic_permittivity_tensor": [[3.38, 0, 0], [0, 3.38, 0], [0, 0, 4.28]], "born_charges_e": [{"site": "Ti1", "mean": 4.03, "tensor": [[4.0, -0.1, 0], [0.1, 4.0, 0], [0, 0, 4.1]]}, {"site": "Ti2", "mean": 5.75, "tensor": [[5.61, 0.41, 0], [-0.41, 5.61, 0], [0, 0, 6.04]]}, {"site": "Ti3", "mean": 5.58, "tensor": [[5.43, 0.12, 0], [-0.12, 5.43, 0], [0, 0, 5.88]]}, {"site": "V1", "mean": 2.13, "tensor": [[1.85, 0.15, 0], [-0.15, 1.85, 0], [0, 0, 2.7]]}, {"site": "V2", "mean": 2.34, "tensor": [[2.03, -0.09, 0], [0.09, 2.03, 0], [0, 0, 2.97]]}, {"site": "W", "mean": 3.15, "tensor": [[3.22, -0.11, 0], [0.11, 3.22, 0], [0, 0, 3.03]]}, {"site": "P1", "mean": 4.33, "tensor": [[4.56, -0.41, -0.45], [-0.21, 4.67, 0.18], [1.02, 0.73, 3.75]]}, {"site": "P2", "mean": 4.09, "tensor": [[4.29, 0.06, -0.03], [0.3, 4.89, -0.46], [-0.37, 0.28, 3.1]]}, {"site": "O1", "mean": -2.16, "tensor": [[-1.38, 0.82, 0.18], [0.96, -3.29, -0.35], [0.22, -0.52, -1.8]]}, {"site": "O2", "mean": -2.22, "tensor": [[-1.7, 0.96, 0.88], [1.09, -2.62, -1.48], [0.68, -1.44, -2.35]]}, {"site": "O3", "mean": -1.89, "tensor": [[-1.76, 1.17, -0.1], [1.0, -2.36, -0.03], [-0.41, 0.74, -1.56]]}, {"site": "O4", "mean": -1.64, "tensor": [[-1.24, -0.45, -0.48], [-0.57, -1.99, -0.93], [-0.21, -0.42, -1.69]]}, {"site": "O5", "mean": -1.94, "tensor": [[-2.45, 0, 1.12], [-0.08, -1.16, 0.03], [1.06, 0.22, -2.19]]}, {"site": "O6", "mean": -2.03, "tensor": [[-1.5, -0.93, 0.81], [-0.92, -2.78, 1.49], [0.52, 0.86, -1.8]]}, {"site": "O7", "mean": -1.99, "tensor": [[-1.43, -0.68, 0.05], [-0.84, -2.92, -0.07], [-0.16, -0.14, -1.64]]}, {"site": "O8", "mean": -2.21, "tensor": [[-3.5, 0.33, -0.31], [0.41, -1.08, 0.01], [-0.91, 0, -2.07]]}]}, "ground_state": {"method": "r²SCAN+U", "program": "dft", "energy_above_hull_meV_per_atom": 27, "magnetic_order": "ferrimagnetic", "kind_of_order_is_decided_in_this_method": false}, "notes_on_the_results": {"notes": ["Where the gap without exact exchange is narrow or closed, as it is here, HSE06's electronic permittivity can be far off.", "The remaining notes are on the crystal's structure and ground state.", "The lowest calculated mixture of competing phases rests on the fitted energy of W, with which that metal's compounds are usually off by 0.1 eV for each of its atoms, and seldom by over 0.3. Alloys and other metal-rich compounds of W are left out in r²SCAN+U, and one of them might lower the mixture.", "The magnetic order is undecided, since the lowest states are too close to rank with confidence."]}, "run_times": {"this_property": ["HSE06 single point (36 atoms, 3×3×3 k-mesh, spin-polarised): 8.4 min on 16 vCPUs (Intel Xeon).", "HSE06 DFPT permittivity and Born charges with their ground state (36 atoms, 3×3×3 k-mesh, further k-points of its own for the field's response, spin-polarised): 11 min on 32 vCPUs (Intel Xeon).", "Together these used 8.4 vCPU-hours."]}}